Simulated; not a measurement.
{"formula": "PaAsTe", "space_group": "I4/mmm", "property": "relaxed structure and formation energy", "method": {"name": "r²SCAN+rVV10", "program": "our DFT code", "known_error": "On compounds of Pa to Cm in our tests, with or without rVV10, it missed over 50 measured formation enthalpies by 0.07 to 0.08 eV per atom and 147 volumes by 2.2% on average. Its competing phases and elements may have used any of our builds. Put on one zero, their energies agreed within 0.13 meV per atom in nine of ten, but about one magnetic run in fifty ended in another state."}, "notes": ["A learned potential took the relaxation's first steps, and DFT finished it. No distortion of lower symmetry was looked for, except any that an order of spins or orbitals brings, so the crystal may be unstable against one.", "The values with spin–orbit coupling rest on a further run, with no atom moved and the spins started along c. All the others leave it out. With Pa to Cm we haven't tested the coupling's effect on the formation energy against measurement, and it can differ much between functionals and between programs.", "The hull is built from a list of measured and predicted phases of these elements, in the same method. Most of those were relaxed by a learned potential and then loosely by DFT, which in a few left the potential's cell as it was.", "In our tests the cohesive energies of Th to Cm missed by up to 1 eV per atom.", "The states at the Fermi level are averaged over about 0.1 eV.", "Few compounds of Pa have been made, so a missing competing phase is likelier than usual.", "A partly filled 5f shell has several states in r²SCAN, and a calculation can end in one that is up to 0.1 eV per atom above the lowest, with another gap and another ranking of the magnetic orders. In our tests, r²SCAN's volumes for metals with moments on uranium, plutonium or americium ran from 6% too small to 15% too large.", "Protactinium has no stable isotope, so this crystal is radioactive.", "DFT can miss strong correlation in the 5f bands of protactinium, so the real states at the Fermi level may be quite different."], "caution": "Some of these results are doubtful; see the notes after them.", "values": {"formation_energy_eV_per_atom": -1.062, "energy_above_hull_meV_per_atom": 0, "cohesive_energy_eV_per_atom": 5.2, "band_gap_eV": 0.0, "states_at_fermi_level_per_eV_per_atom": 0.74, "unenhanced_sommerfeld_coefficient_mJ_per_K2_per_mol_of_atoms": 1.75, "density_g_per_cm3": 9.54, "volume_Å3_per_atom": 25.15, "magnetic_order": "antiferromagnetic", "kind_of_order_is_decided_in_this_method": true, "net_moment_μB_per_formula_unit": 0.0, "formation_energy_with_spin_orbit_eV_per_atom": -1.075, "band_gap_with_spin_orbit_eV": 0.0, "states_at_fermi_level_with_spin_orbit_per_eV_per_atom": 0.96, "dimensions_of_bonding": 3, "is_polar": false, "nearest_neighbours_Å": {"Pa–As": 2.88, "Pa–Te": 3.22}, "neighbours": {"Pa": "4 As at 2.88 Å and 5 Te (4 at 3.22 and 1 at 3.34 Å)", "As": "4 Pa at 2.88 Å and 4 As at 2.99 Å", "Te": "5 Pa (4 at 3.22 and 1 at 3.34 Å)"}, "shortest_distances_of_other_pairs_Å": {"Pa–Pa": 3.91}, "lowest_mixture_of_other_formulas": [{"formula": "PaAs2", "space_group": "P4/nmm", "share_of_atoms": 0.5, "formation_energy_eV_per_atom": -1.073, "structure_is_from": "the Materials Project"}, {"formula": "PaTe2", "space_group": "Immm", "share_of_atoms": 0.5, "formation_energy_eV_per_atom": -1.044, "structure_is_by_analogy": true}], "energy_above_that_mixture_meV_per_atom": -3}, "structure": {"cell": {"a": 4.231, "c": 16.86}, "sites": [["Pa", "4e", 0, 0, 0.1158], ["As", "4c", 0, 0.5, 0], ["Te", "4e", 0, 0, 0.3141]], "relaxed_in": "r²SCAN+rVV10", "before_relaxation": {"source": "a calculated one from the Alexandria database", "space_group": "I4/mmm", "cell": {"a": 4.232, "c": 16.985}, "sites": [["Pa", "4e", 0, 0, 0.1158], ["As", "4c", 0, 0.5, 0], ["Te", "4e", 0, 0, 0.3143]]}}, "notes_on_the_results": {"notes": ["Through its 4 As and 5 Te, Pa shares faces with 5 Pa, edges with 4 Pa, and corners with 8 Pa.", "The formation energy is relative to tetragonal Pa, grey As and trigonal Te.", "An estimate puts this formula's other structure higher. It rests on a stored DFT result in VASP's r²SCAN+rVV10, shifted by a fit to the scale of our DFT code's r²SCAN+rVV10. Only the shift depends on a structure that a learned potential relaxed. The nearest is in space group P4/nmm, and is estimated to lie about 30 meV per atom higher.", "The relaxed crystal is itself among the listed phases, one built by analogy with a form of UAsTe.", "The moments on protactinium are the spins alone, without the orbital moment, which opposes the spin and is usually as large or larger. The real moments on protactinium, and their order, may be quite different, and in many such metals they vanish.", "DFT often gives a metal weak moments that the real one lacks, so this one's may not be real.", "Spin–orbit coupling's change in the states at the Fermi level is so large that it may come from a sharp peak in the density of states, and is then unreliable.", "Spin–orbit coupling takes its largest spin moment from 0.46 to 0.30 μB."]}, "run_times": {"relaxation_and_ground_state": ["The learned potential PET-MAD, first guess at the structure, which DFT may not use (6 atoms): 8 s on 4 vCPUs (AMD EPYC).", "Our DFT code, r²SCAN+rVV10 single point, 7 runs (6 atoms): from 12 s (64 k-points, spin-polarised) to 48 s (576 k-points, spin-polarised) on 4 vCPUs (Intel Xeon), summing to 3.1 min.", "Our DFT code, r²SCAN+rVV10 single point, 7 runs (12 atoms, spin-polarised): from 11 s (196 k-points, light settings) to 29 s (288 k-points, light settings) on 16 vCPUs (Intel Xeon), summing to 2.1 min.", "Our DFT code, r²SCAN+rVV10 relaxation, 2 runs (spin-polarised): 8 s (6 atoms, 243 k-points, 6 steps) and 53 s (12 atoms, 135 k-points, 5 steps) on 16 vCPUs.", "Our DFT code, r²SCAN+rVV10 single point with band energies (12 atoms, 288 k-points, bands at 225 k-points, spin-polarised): 79 s on 16 vCPUs (Intel Xeon).", "Our DFT code, r²SCAN+rVV10 single point with density of states (12 atoms, 80 k-points, 640-point k-mesh for the density of states, spin-polarised): 49 s on 16 vCPUs (Intel Xeon).", "Our DFT code, r²SCAN+rVV10+SOC single point with density of states (12 atoms, 80 k-points, 640-point k-mesh for the density of states): 1.9 min on 16 vCPUs (AMD EPYC).", "Together these used 2.1 vCPU-hours."]}}